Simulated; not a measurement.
{"formula": "Mn2N", "space_group": "Pbcn", "property": "dilute substitutional solute", "of": {"solute": "Si"}, "method": {"name": "r²SCAN supercell, relaxed in a fixed cell and corrected for its strain", "program": "dft", "known_error": "In pure non-magnetic metals, plain r²SCAN missed 22 measured heats of solution by 0.13 eV on average and up to 0.5, 32 changes of volume by 0.6 Å³ and up to 3.8, with transition metals' the worst, and 18 bindings with a vacancy by 0.07 eV and up to 0.2, and all three heats at saturation were 0.3 to 0.7 eV too high; no compound was checked; no magnet was checked in this functional."}, "notes": ["One atom of Si took the place of one of Mn or N in an antiferromagnetic supercell of 96 atoms that repeats every 10.9 Å, and the atoms were relaxed in the fixed cell. Each of three unlike sites was calculated.", "The remaining notes are on the crystal's structure and ground state.", "r²SCAN can give a metal moments that are too large, or that the real one lacks, and can choose the wrong order.", "r²SCAN's large moments on Mn made several metals' volumes over 5% too large in our tests."], "caution": "The crystal's structure or ground state is in some doubt; see the notes after the results.", "structure": {"cell": {"a": 4.641, "b": 5.756, "c": 4.984}, "sites": [["Mn", "8d", 0.2473, 0.1255, 0.0874], ["N", "4c", 0, 0.3705, 0.25]], "relaxed_in": "r²SCAN", "starting_structure": "a calculated one from the Materials Project"}, "values": {"replaces": "Mn", "heat_of_solution_from_its_element_eV": 0.97, "chemical_potential_of_the_replaced_atom_for_that_heat_from_its_element_eV": -0.04, "heat_of_solution_at_saturation_eV": 2.31, "change_of_volume_Å3_per_solute_atom": 1.7}, "ground_state": {"method": "r²SCAN", "program": "dft", "energy_above_hull_meV_per_atom": 38, "magnetic_order": "antiferromagnetic"}, "notes_on_the_results": {"notes": ["Its heat of solution on Mn is 0.97 eV, counted from Si (space group Fd-3m). By these energies the host lies above a mixture of other phases, and so can't grow in equilibrium. The conditions that those would set stand in for its growth, with a chemical potential, counted from the element at 0 K, of −0.04 eV for Mn. The heat would be 1.31 eV on Mn and 1.61 eV on N. At saturation the heat on Mn is 2.31 eV, with chemical potentials, counted from the elements at 0 K, of −1.33 eV for Si and −0.04 eV for Mn, in equilibrium with solid Mn₃N₂ from the Materials Project, solid Mn₄N from the Materials Project and solid MnSiN₂ from our own calculations. That heat depends on how stable solid MnSiN₂ really is, for which only a predicted structure was used. The higher the heat at saturation, the less dissolves. The host lies 38 meV per atom above its competing phases of other formulas, and is taken as level with them for the chemical potentials, which is a convention: setting them by the host and some of those phases could move a heat by many times that much.", "With the Si on Mn, relaxing moves the nearest atoms: 3 N by 0.14 to 0.58 Å inwards. The Si ends 0.38 Å off the site, and as nearest neighbours has 3 N at 1.75 to 1.79 Å. By the cell's stress and the host's bulk modulus, each atom of Si would swell the crystal by 1.7 Å³, or 16% of a mean atom's volume. The Si itself has next to no moment. The cell has a net moment of 3.45 μB.", "On Mn the Si would change the volume by +1.0 Å³, and has 3 N at 1.77 to 1.80 Å. On N it would change the volume by +13.4 Å³, and has 6 Mn at 2.23 to 2.34 Å.", "No site between the atoms was calculated. Each cell was relaxed again after the Si had been pushed 0.3 Å off its place, so that no symmetry could hold it. That gained no more than 0.02 eV. A lower form may still have been missed. Zero-point motion and the entropy of vibrations are left out.", "The remaining notes are on the crystal's structure and ground state.", "Another structure of this formula, one built by analogy in space group P4_2/mnm, lies 33 meV per atom below the crystal.", "A non-collinear magnetic order, of which none was calculated, is likely to be lower.", "In its magnetic order, a distortion strains the crystal by up to 0.2% and shifts atoms by up to 0.04 Å, which is averaged out in the structure that is given."]}, "run_times": {"this_property": ["Choice of a supercell: 2 s on 16 vCPUs (Intel Xeon).", "r²SCAN single point (24 atoms, 600 k-points, spin-polarised): 42 s on 16 vCPUs (AMD EPYC).", "r²SCAN single point, 2 runs (24 atoms, 600 k-points, spin-polarised): 4 s each on one H100 GPU.", "r²SCAN single point, 3 runs (96 atoms, 150 k-points, spin-polarised): 12 to 15 min each on 32 vCPUs (Intel Xeon), summing to 40 min.", "r²SCAN relaxation in a fixed cell, 9 runs (96 atoms, 16 k-points, spin-polarised): from 3.1 min (5 steps) to 7.9 min (10 steps) on 16 vCPUs (AMD EPYC), summing to 47 min.", "Together these used 34 vCPU-hours and 9 s of an H100.", "Its runs, timed or not, include those on the perfect crystal, but not any shared ones behind its elements' energies and its competing phases."]}}